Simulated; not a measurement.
{"formula": "AuZn", "space_group": "Pm-3m", "property": "barrier to an atom's migration", "of": {"atom": "Au", "mechanism": "vacancy", "path": "the easiest"}, "method": {"name": "r²SCAN in a supercell, on paths from nudged elastic bands in the learned potential PET-MAD", "program": "The DFT code, with UPET 0.3.1 and ASE 3.30 for the paths", "known_error": "For vacancies in eight pure metals in our tests, plain r²SCAN missed measured barriers by 0.12 eV on average."}, "notes": ["The barrier is the least energy, above the lowest form of one isolated vacancy, at which the hops that were found join into an endless path. The energy to make the vacancy, its binding to other defects, and zero-point motion are left out.", "The supercell has 54 atoms and repeats every 9.4 Å, with the crystal's lattice held. The vacancy is neutral, since the crystal is a metal.", "The potential's own figures, the neighbours at the saddle and the size corrections come from structures that the learned potential PET-MAD relaxed and DFT didn't. The potential was trained on r²SCAN.", "For the vacancy and the saddle, DFT's energy is that of a structure which the potential relaxed and DFT didn't, since DFT's forces on it were already small. Only hops between Au's own sites were tried, though in an alloy a path through another element's may be lower.", "Each energy has its own size correction, for the strain between the defect and its periodic copies, which the potential finds in a cell of 216 atoms.", "The search follows a limited number of forms and hops, and can miss a lower path.", "Fixed settings of the search for hops, unless a run says otherwise: BFGS relaxes the defect's forms to 0.015 eV/Å or for 150 steps, whichever comes first. Each hop is first relaxed halfway along, in up to 5 of the roomiest ways past the atoms in between. Only hops that may bear on a barrier, and a few more, get a band, by one of those ways. Another way gets one only if its middle lies below that band's top, so a lower way can be missed. A band starts with 5 to 9 images between its ends, and has springs of 1 eV/Å² and the improved tangent. FIRE moves it to 0.3 eV/Å or for 25 steps, and then, with its top image climbing and looser limits for the others, to 0.04 eV/Å or for 80 steps. A band that passes a resting place is split there. A top image that hasn't settled is then moved on its own, by BFGS. A hop is given up if its ends relax to other places, if over 0.12 eV/Å is left on its top image, or if an atom jumps over 2.2 Å between images. In a larger cell BFGS relaxes each form and saddle to 0.01 eV/Å or for 110 steps, with a saddle kept from moving along its unstable mode, or along its band if none is found. It counts as lost there if its fastest atom's distance to one of its 4 nearest neighbours changes by over 0.3 Å. Any band still running 120 minutes into the search is stopped, and so is any relaxation at 180 minutes.", "Fixed settings of the denser bands in PET-MAD: up to 12 hops that still have no saddle, and may decide the easiest path or the barrier that was asked for, get such bands from two starts, and keep the lower. Those have 7 to 35 images between their ends, whatever number the run has set, and springs of 5 eV/Å². FIRE moves them whole for up to 250 steps, and only then do their top images climb, by BFGS. They are given up 220 minutes into the search, and in this potential the search's other two limits on time are 180 minutes longer than usual.", "Fixed settings of DFT's correction of a hop: it takes up to 10 quasi-Newton steps, which start from the potential's force constants and move no atom over 0.2 Å. They end once the next is predicted to change the energy by under 0.02 eV, or 0.06 after the last that is allowed, and that change is added. A saddle whose first forces reach 0.15 eV/Å (rms) is also tested by a step off it, if any step is left.", "The values leave out spin–orbit coupling.", "The remaining notes are on the crystal's structure and ground state.", "A real form can lie above another if it is made at high pressure or temperature. DFT can also misrank two forms, as r²SCAN puts rutile above anatase, and hcp Co above bcc."], "values": {"barrier_eV": 0.67, "path_crosses_the_crystal": "in all three directions", "hops_calculated_in_DFT": [{"between": "two Au sites", "length_Å": 3.15, "direction": "along ⟨100⟩", "saddle_above_the_lowest_form_eV": 0.67}], "neighbours_of_the_moving_atom": {"at_the_limiting_saddle": "4 Zn at 2.50 to 2.57 Å and 5 Au at 3.18 to 3.71 Å", "nearest_other_atom_there": "Zn at 3.42 Å", "nearest_Zn_there_had_they_not_moved": "1.91 to 2.55 Å", "nearest_Zn_when_it_is_on_its_lattice_site": "8 at 2.73 Å"}, "size_correction_in_the_barrier_eV": 0.02, "by_the_learned_potential_alone": {"barrier_eV": 0.72, "energies_along_the_limiting_hop_without_size_correction_eV": [0.0, 0.06, 0.34, 0.71, 0.32, 0.06, 0.0], "limiting_hop_bows_by_Å": 0.3}}, "structure": {"cell": {"a": 3.148}, "sites": [["Au", "1a", 0, 0, 0], ["Zn", "1b", 0.5, 0.5, 0.5]], "relaxed_in": "r²SCAN", "starting_structure": "a measured one from the Crystallography Open Database"}, "ground_state": {"method": "r²SCAN", "program": "dft", "energy_above_hull_meV_per_atom": 10, "magnetic_order": "none"}, "notes_on_the_results": {"notes": ["On the potential's vacancy and saddle, r²SCAN found forces of 0.03 eV/Å (rms), for which the change from relaxing, under 0.02 eV, was only estimated.", "Of 2 candidate hops, the potential has a finished band for 1. Those with no finished band include one of 4.45 Å along ⟨110⟩, whose roughly relaxed middle lies at 2.18 eV.", "In the supercell the potential has 0.71 eV for the saddle that limits its own easiest path, and on the same structures, with no atom moved, a second potential, PET-OMat, has 0.83 eV.", "The remaining notes are on the crystal's structure and ground state.", "The crystal lies 10 meV per atom above another structure of this formula, one built by analogy with a form of AuBe, in space group P2_13."]}, "run_times": {"this_property": ["The learned potential PET-MAD, relaxations and nudged elastic bands for a vacancy's hops, then single points of the smaller cell in PET-OMat (53 atoms, at least 1 path, minima and saddles relaxed again with 215 atoms): 2.2 min on 16 vCPUs (AMD EPYC).", "The learned potential PET-MAD, finite-difference Hessian to precondition DFT's steps, 2 runs (53 atoms): 56 to 61 s each on 4 vCPUs (AMD EPYC).", "r²SCAN single point, 2 runs (53 atoms, 54 k-points): 19 s to 1.8 min each on 16 vCPUs (AMD EPYC).", "Together these used 78 vCPU-minutes."]}}